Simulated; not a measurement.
{"formula": "TlGeAsTe3", "space_group": "P2_1/m", "property": "Bader charges", "method": {"name": "r²SCAN+rVV10, with Bader's analysis of the density", "program": "our DFT code", "known_error": "In our tests on over 100 crystals, our DFT code's and VASP's mean charges of an element differed by 0.01 e in the median, and by about 0.3 e at most, in perchlorates, where our DFT code's match a calculation with all the electrons."}, "notes": ["Sites are numbered by element in the order of the structure's list, and are given only where an element's atoms differ by 0.05 e or more.", "A Bader charge is not an oxidation state: in a salt it's usually smaller, and in an alloy it also counts how the atoms share the space.", "Our own script averages the atoms' charges, and gives any maximum of the density on a bond between two like atoms of a non-metal or metalloid to those atoms.", "The values leave out spin–orbit coupling.", "The remaining notes are on the crystal's structure and ground state.", "The ground state's two gaps alone don't show whether spin–orbit coupling has inverted the bands.", "With spin–orbit coupling a gap in r²SCAN+rVV10 is usually too narrow, unless the bands are inverted, so it needn't be nearer the real one than the gap without."], "caution": "The crystal's structure or ground state is in some doubt; see the notes after the results.", "structure": {"cell": {"a": 9.472, "b": 4.095, "c": 9.575, "beta": 104.25}, "sites": [["Tl", "2e", 0.1652, 0.25, 0.2164], ["Ge", "2e", 0.1147, 0.25, 0.5398], ["As", "2e", 0.6383, 0.25, 0.1483], ["Te", "2e", 0.1385, 0.25, 0.8304], ["Te", "2e", 0.5721, 0.25, 0.8521], ["Te", "2e", 0.6894, 0.25, 0.4701]], "relaxed_in": "r²SCAN+rVV10", "starting_structure": "a calculated one from the Alexandria database"}, "values": {"mean_charges_e": {"Tl": 0.45, "Ge": 0.29, "As": 0.25, "Te": -0.33}, "charges_of_unlike_sites_e": {"Te1": -0.38, "Te2": -0.22, "Te3": -0.39}, "mean_basin_volumes_Å3": {"Tl": 30.8, "Ge": 20.8, "As": 19.7, "Te": 36.2}}, "ground_state": {"method": "r²SCAN+rVV10", "program": "our DFT code", "energy_above_hull_meV_per_atom": 38, "magnetic_order": "none"}, "notes_on_the_results": {"notes": ["The remaining notes are on the crystal's structure and ground state.", "In r²SCAN+rVV10, a gap as narrow as this crystal's is often half the real one, or less."]}, "run_times": {"this_property": ["Our DFT code, r²SCAN+rVV10 single point with Bader charges (12 atoms, 100 k-points): 16 s on 16 vCPUs (Intel Xeon)."]}}